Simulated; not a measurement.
{"formula": "Sb2Te3", "space_group": "R-3m", "property": "the optical frequencies, with the atoms that move in each", "method": {"name": "lattice dynamics at Γ, starting from the crystal as relaxed in r²SCAN0", "program": "our DFT code", "run_in": "r²SCAN0", "as_run": ["Our DFT code calculated the vibrations at Γ by perturbation theory in r²SCAN0, for the relaxed crystal. The force constants come from a coarser k-mesh than usual, and are corrected by the change that r²SCAN shows between the two."], "in_general": "The harmonic frequencies at the zone centre of the primitive cell are calculated in the ground state's own method and magnetic order, for a metal or an insulator. They leave out the longitudinal shift, anharmonicity and the rest of the zone, so they can't show that a crystal is stable. Against 15 or more crystals' measurements, r²SCAN's and HSE06's highest frequency was typically 2 or 3% off, more if soft. Our DFT code gives the force constants, or VASP the forces on displaced atoms, from which our own scripts take them. The scripts impose the crystal's symmetry and the acoustic sum rule, and find the modes."}, "notes": ["Our DFT code calculated the vibrations at Γ by perturbation theory in r²SCAN0, for the relaxed crystal. The force constants come from a coarser k-mesh than usual, and are corrected by the change that r²SCAN shows between the two."], "structure": {"cell": {"a": 4.263, "c": 32.312}, "sites": [["Sb", "6c", 0, 0, 0.3947], ["Te", "3a", 0, 0, 0], ["Te", "6c", 0, 0, 0.2202]], "relaxed_in": "r²SCAN0", "starting_structure": "a measured one from the Crystallography Open Database"}, "values": {"lowest_optical_vibration_at_Γ_in_cm⁻¹": 31, "highest_vibration_at_Γ_without_the_longitudinal_shift_in_cm⁻¹": 182}, "notes_on_the_results": {"notes": ["Optical vibrations at Γ in cm⁻¹, each with the element that has the largest share of its kinetic energy: 31 (×2, 60% Sb), 45 (×2, 61% Sb), 69 (64% Te), 108 (×2, 99% Te), 115 (×2, 61% Te), 118 (99% Te), 169 (60% Sb), 182 (64% Sb). In a polar crystal these are the transverse frequencies.", "Each element's frequency in cm⁻¹, if one of its atoms moved in every primitive cell, all in step, with the other atoms held, as a root mean square over sites and directions: Sb 95 and Te 95. The root mean square of all the frequencies at Γ, with the three acoustic ones as zero, is 95 cm⁻¹."]}, "run_times": {"this_calculation": ["Our DFT code, r²SCAN0 DFPT Γ-point phonons with their ground state (5 atoms, 100 k-points): 11 min on 32 vCPUs (AMD EPYC).", "Our DFT code, r²SCAN DFPT Γ-point phonons with their ground state, 2 runs (5 atoms): 74 s (100 k-points) and 4.4 min (338 k-points) on 16 vCPUs (Intel Xeon).", "Together these used 7.4 vCPU-hours."]}}